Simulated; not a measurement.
{"formula": "C12H16CoN2O8", "space_group": "Imm2", "property": "relaxed structure and formation energy", "method": {"name": "r²SCAN+rVV10", "program": "dft", "known_error": "On molecular and organic crystals with hydrogen in our tests, none with a Hubbard U, it put 14 formation energies 0.1 eV per atom below their measured enthalpies, and made volumes 5% too small, on average. Its competing phases and elements may have used one too. Put on one zero, their energies agreed within 0.13 meV per atom in nine of ten, but about one magnetic run in fifty ended in another state."}, "notes": ["The hull is built from a list of measured and predicted phases of these elements, in the same method. Most of those were relaxed by a learned potential and then loosely by DFT, which in a few left the potential's cell as it was.", "In our tests the cohesive energies of 22 transition metals missed by 0.4 eV per atom on average, and a compound carries its elements' errors in proportion.", "The formation energy leaves out zero-point energy, which matters with so much hydrogen.", "An organic compound can lie far above the hull and still keep, since its bonds change only over high barriers.", "The groups are judged by their atoms' distances, and leave out bonds to metals.", "A label such as N1 counts that element's sites, in the structure's order.", "The formation energy is relative to N₂ molecules, H₂ molecules, ferromagnetic fcc Co (lower in r²SCAN+rVV10 than its usual form), graphite and O₂ molecules.", "Our list of phases has no other structure of this formula, so none was compared.", "Its gap is called direct or indirect in the zone of the magnetic cell, which is twice as large as the crystal's primitive cell and folds its bands.", "Without a U, the gap in r²SCAN+rVV10 of a compound with moments on an open d shell can be several times too narrow.", "r²SCAN+rVV10 can choose the wrong magnetic order, or give one to a crystal that really has none."], "caution": "Some of these results are doubtful; see the notes after them.", "values": {"formation_energy_eV_per_atom": -0.531, "energy_above_hull_meV_per_atom": 151, "cohesive_energy_eV_per_atom": 4.82, "band_gap_eV": 1.69, "gap_is_direct": true, "least_direct_gap_eV": 1.69, "density_g_per_cm3": 1.84, "volume_Å3_per_atom": 8.68, "magnetic_order": "antiferromagnetic", "kind_of_order_is_decided_in_this_method": true, "net_moment_μB_per_formula_unit": 0.0, "covalent_groups_of_non_metals_per_formula_unit": {"C4H4N2": 1, "C8H4O4": 1, "H2O": 4}, "dimensions_of_bonding": 1, "is_polar": true, "nearest_neighbours_Å": {"H–O": 0.98, "H–C": 1.08, "C–O": 1.26, "N–C": 1.34, "C–C": 1.39, "Co–O": 2.05}, "neighbours": {"N1 and N2": "2 C at 1.34 Å (117° apart) and 1 Co at 2.16 Å", "H1, H2, H3 and H4": "1 C at 1.08 Å", "H5 and H6": "1 O at 0.98 to 0.99 Å, facing 1 O at 1.67 to 1.73 Å (O–H···O 174 to 178°)", "Co": "4 O at 2.05 Å and 2 N at 2.16 Å [CoO₄N₂ octahedron]", "C1 and C2": "1 H at 1.08 Å, 1 N at 1.34 Å and 1 C at 1.39 Å (N–C–C 122°)", "C3": "2 O at 1.26 Å (125° apart) and 1 C at 1.50 Å", "C4 and C6": "1 H at 1.08 Å and 2 C at 1.39 Å (C–C–C 120°)", "C5": "3 C (1 at 1.39, 1 at 1.40 and 1 at 1.50 Å)", "O1": "1 C at 1.26 Å", "O2": "2 H at 0.98 and 0.99 Å (110° apart) and 1 Co at 2.05 Å"}, "lowest_mixture_of_other_formulas": [{"formula": "(NH4)2CO3·H2O", "space_group": "Pnma", "share_of_atoms": 0.436, "formation_energy_eV_per_atom": -0.855, "structure_is_from": "OQMD"}, {"formula": "C", "share_of_atoms": 0.282}, {"formula": "H2O", "space_group": "R-3", "share_of_atoms": 0.231, "formation_energy_eV_per_atom": -1.067, "structure_is_from": "the Materials Project"}, {"formula": "Co3O4", "space_group": "Fd-3m", "share_of_atoms": 0.045, "formation_energy_eV_per_atom": -1.409, "structure_is_from": "the Materials Project"}, {"formula": "Co", "share_of_atoms": 0.006}], "energy_above_that_mixture_meV_per_atom": 151}, "measured": ["Measured at 298 K: a = 9.403 Å, b = 10.289 Å and c = 7.179 Å (Ng, Acta Crystallographica E, 2005; COD 2207154). The relaxed volume is 2.5% smaller. In the measured cell, the relaxed fractional coordinates put every atom but H within 0.08 Å of its measured place, and every H within 0.23 Å. A measured place of H is often rough, above all where it was found with X-rays, which hardly see H and put it too near the atom that it is bonded to.", "Measured: volume 8.90 Å³/atom (298 K, diffraction)."], "structure": {"cell": {"a": 9.365, "b": 10.174, "c": 7.109}, "sites": [["N", "2a", 0, 0, -0.012], ["N", "2a", 0, 0, 0.381], ["H", "4c", 0.2205, 0, 0.0072], ["H", "4c", 0.2215, 0, 0.3593], ["H", "4d", 0, 0.2572, 0.3971], ["H", "4d", 0, 0.3777, 0.695], ["H", "8e", 0.1454, 0.2106, 0.7952], ["H", "8e", 0.2378, 0.1594, 0.6172], ["Co", "2a", 0, 0, 0.6846], ["C", "4c", 0.1217, 0, 0.0866], ["C", "4c", 0.1219, 0, 0.2818], ["C", "4d", 0, 0.3509, 0.0479], ["C", "4d", 0, 0.3637, 0.3955], ["C", "4d", 0, 0.4313, 0.2251], ["C", "4d", 0, 0.4318, 0.5644], ["O", "8e", 0.1192, 0.3181, 0.9801], ["O", "8e", 0.1518, 0.1443, 0.6949]], "relaxed_in": "r²SCAN+rVV10", "before_relaxation": {"source": "a measured one from the Crystallography Open Database", "space_group": "Imm2", "cell": {"a": 9.403, "b": 10.289, "c": 7.179}, "sites": [["N", "2a", 0, 0, 0], ["N", "2a", 0, 0, 0.3896], ["H", "4c", 0.2061, 0, 0.0341], ["H", "4c", 0.2075, 0, 0.3513], ["H", "4d", 0, 0.2765, 0.3935], ["H", "4d", 0, 0.3881, 0.6711], ["H", "8e", 0.14, 0.199, 0.7874], ["H", "8e", 0.22, 0.158, 0.6314], ["Co", "2a", 0, 0, 0.6944], ["C", "4c", 0.1198, 0, 0.0974], ["C", "4c", 0.1207, 0, 0.2893], ["C", "4d", 0, 0.3529, 0.0484], ["C", "4d", 0, 0.3668, 0.3927], ["C", "4d", 0, 0.4321, 0.2247], ["C", "4d", 0, 0.4334, 0.559], ["O", "8e", 0.1176, 0.321, 0.9839], ["O", "8e", 0.1514, 0.1434, 0.7037]]}}, "notes_on_the_results": {"notes": ["DFT reaches this structure both by itself and after a learned potential has taken the relaxation's first steps. No distortion of lower symmetry was looked for, except any that an order of spins or orbitals brings, so the crystal may be unstable against one.", "The strongest bonds, judged by their lengths, form chains and separate C₈H₄O₄ groups, and the shortest contact between those is H–O at 1.67 Å. Between atoms other than H it is O–O at 2.66 Å.", "In its magnetic order, a distortion strains the crystal by up to 0.4% and shifts atoms by up to 0.01 Å, which is averaged out in the structure that is given."]}, "run_times": {"relaxation_and_ground_state": ["The learned potential PET-OMat, first guess at the structure, which DFT may not use (39 atoms): 15 s on 4 vCPUs (AMD EPYC).", "r²SCAN+rVV10 single point, 2 runs (39 atoms, 32 k-points, spin-polarised): 33 to 40 s each on 16 vCPUs (AMD EPYC).", "r²SCAN+rVV10 relaxation, 6 runs (spin-polarised): from 26 s (39 atoms, 144 k-points, 2 steps) to 4.7 min (78 atoms, 72 k-points, 10 steps) on 16 vCPUs (AMD EPYC), summing to 8.3 min.", "r²SCAN+rVV10 single point (39 atoms, 32 k-points, light settings): 18 s on 4 vCPUs (AMD EPYC).", "r²SCAN+rVV10 single point, 5 runs (spin-polarised, light settings): from 13 s (39 atoms, 32 k-points) to 23 s (78 atoms, 16 k-points) on 16 vCPUs (AMD EPYC), summing to 86 s.", "r²SCAN+rVV10 single point with band energies, 2 runs (78 atoms, 72 k-points, spin-polarised): 1.8 min (bands at 19 k-points) and 2.9 min (bands at 52 k-points) on 16 vCPUs (AMD EPYC).", "Together these used 4.2 vCPU-hours."]}}